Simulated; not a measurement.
{"subject": "BAs with Ge on 6.25% of the As sites (2.3×10²¹ cm⁻³)", "series": ["Dopants on 6.25% of the As sites of BAs (2.3×10²¹ cm⁻³)", "Ge on As in BAs"], "host": {"name": "BAs", "space_group": "F-43m", "conventional_vectors_ang": {"a": [4.784, 0.0, 0.0], "b": [0.0, 4.784, 0.0], "c": [0.0, 0.0, 4.784]}, "about": "Its lattice was relaxed beforehand in our DFT code, with r²SCAN.", "conduction_edge_at": "0.80 of the way from Γ to X", "valence_edge_at": "Γ"}, "cell": {"about": "One neutral dopant in a periodic cell with the undoped lattice, so the dopants form an ordered array, all of them substitutional, with no pairs, clusters or compensating defects. It doesn't show whether so much can be dissolved, or how much of it would be active in a real sample. In particular, one neutral dopant can't form a negative DX centre by taking another's electron.", "formula": "B16As15Ge", "nearest_dopants_apart_ang": 8.3, "vectors_ang": [[-4.784, 4.784, 4.784], [4.784, -4.784, 4.784], [4.784, 4.784, -4.784]]}, "structure": {"method": "r²SCAN in VASP 6.6.1 (our patched build), on a k-mesh of 4×4×4, shifted off Γ, with our own optimiser. PBEsol first relaxed 6 starts with no symmetry in a cell of 64 atoms: the dopant on its site, with its neighbours moved out or in, with a bond broken in either of two ways, and shaken. r²SCAN then relaxed the lowest few there, each with the symmetry that it nearly had, and the best once more with no symmetry and a bond stretched. The lowest, and up to three others that might be lower at this concentration, were then relaxed in this cell. A form with less symmetry is taken only if it's lower by about 0.03 eV. In r²SCAN, a dopant whose valence differs from the replaced atom's began with a moment, and unless one is given lost it, or was lower without it. A hybrid's own relaxation, which wasn't run, might trap a carrier that this leaves free.", "site": "As site, beside 4 B", "point_group": "-43m", "keeps_the_site's_symmetry": true, "dopant's_move_ang": 0.0, "bonds_ang": ["B 2.081", "B 2.081", "B 2.081", "B 2.081"], "the_replaced_atom's_bonds_ang": ["B 2.072", "B 2.072", "B 2.072", "B 2.072"], "atoms_near_the_dopant_ang": ["Ge 0.000 0.000 0.000", "B -1.201 -1.201 -1.201", "B 1.201 1.201 -1.201", "B 1.201 -1.201 1.201", "B -1.201 1.201 1.201", "As 0.007 -2.391 2.391", "As 0.007 2.391 -2.391", "As -2.391 0.007 2.391", "As 2.391 2.391 -0.007", "As 2.391 -0.007 2.391", "As -2.391 2.391 0.007", "As -0.007 2.391 2.391", "As -0.007 -2.391 -2.391", "As 2.391 0.007 -2.391", "As 2.391 -2.391 0.007", "As -2.391 -0.007 -2.391", "As -2.391 -2.391 -0.007", "B 1.193 -1.193 -3.587", "B 1.193 -3.587 -1.193", "B 1.193 3.587 1.193", "B 1.193 1.193 3.587", "B -1.193 -3.587 1.193", "B 3.587 -1.193 -1.193", "B -1.193 1.193 -3.587", "B -3.587 -1.193 1.193", "B -3.587 1.193 -1.193", "B -1.193 3.587 -1.193", "B -1.193 -1.193 3.587", "B 3.587 1.193 1.193"]}, "lattice_strain": {"method": "r²SCAN in VASP 6.6.1 (our patched build): the doped cell's stress, less the undoped cell's and corrected for the plane waves' cutoff and the forces left on its atoms, over the host's stiffness. This is the strain that would free the cell, to first order, averaged over the dopant's orientations. It includes the free carriers' own effect. The bands below are at the undoped lattice, and the gap's further change is the undoped host's under this strain, in r²SCAN.", "known_error": "Against measured lattices, for 17 dopants in Si, Ge, diamond, GaAs, GaSb and two oxides, the median error in the strain over the dopants' density was 0.25 Å³, or 9%, with every sign right, which passed our check. In those oxides, Nb's in SrTiO₃ was 1% too large, and Sn's in In₂O₃ 37% too small. It has no layered host.", "mean_linear_strain_percent": 0.001, "linear_strain_over_the_dopants'_density_ang3": 0.0, "gap's_further_change_eV": 0.0}, "bands": {"method": "Each method is a self-consistent run in VASP 6.6.1 (our patched build) on the structure above, with a Gaussian smearing of 0.08 eV and no spin–orbit coupling. Our own script unfolds its orbitals by projecting them on the host's Bloch states. A doped cell's band edge is where most of the weight of the host's edge state has gone, so the dopant's own states may lie in the gap beyond it. Where the dopant splits degenerate states, an edge or valley is the mean of those that fold onto one k-point of the cell. Changes are from the same cell with no dopant, and an edge's own shift is against the mean potential at the cores of the host's atoms beyond the dopant's neighbours. A share on an atom is that of the weight within all the atoms' spheres. Carriers count as free where over half of their orbital (or 35%, if that gives a whole number of them) lies on the host's few states nearest the edge, or nearly all on its nearest dozen, and the edge itself holds some. Two filled orbitals that share one such state evenly count as one. The plane waves reach 430 eV, with the PAW files As_GW, B_GW and Ge_d_GW. The undoped host's Fermi surface for that many carriers comes from fine k-meshes of its primitive cell, in the same method, at 0 K, and gives the rigid bands' values. The unfolded band's shift and slope at 4 pairs of k-points then give the values with the dopant, and those with the same carriers in a uniform background in its place. Those points lie away from the array's Bragg planes, on HSE06's surface for the nearest of 0.5, 1, 2 or 3 carriers in the cell. An ordered array also slows an orbital just by mixing in the host's states that it folds nearby, as a random alloy wouldn't. So the slope is divided by that which the same mixture of up to 14 of the nearest would have in the rigid bands. The Fermi level and the edges keep the array's repulsion between those states, except among nearly level ones, whose mean is taken. The optical mass is ne²/ε₀ωp², with ωp unscreened, so a measured plasma edge lies lower by about √ε∞. It has no enhancement by phonons. None of these functionals has the carriers' dynamical screening, which narrows a real doped crystal's gap, and only the hybrid has part of their exchange. The array folds host states near the valence edge onto each other, and the dopant's self-consistent potential mixes them. The scattering potential is the root-mean-square matrix element between those that first become nearly level, about 0.52 eV from the edge and 0.93 Å⁻¹ apart, times the cell's volume. Where a second band is nearly level at the same wavevector, the mean includes the element with it too, which may be zero by symmetry. In the Born approximation the rate of scattering between them goes as its square. It isn't a mobility, and says nothing of scattering between other states. It's left out where the dopant mixes them strongly with further levels.", "known_error": "The masses missed our check against measured plasma energies: for 10 pairs of host and dopant, HSE06's median error was 32%, and the meta-GGAs' 19 to 34%. In HSE06, Mo in In₂O₃ got no mass, and counts as a miss. P in Ge was within 1%, Sn in In₂O₃ about 10% too light, C in GaAs 45% too heavy, and Nb in SrTiO₃ 65% too light. Two labs' masses for Al in ZnO themselves differ by a factor of 1.8. The rise of the absorption edge, or of the Fermi level over the valence edge, missed our check: for 10 donors in oxides and GaN, HSE06's was always above the measured one, by a median of 0.24 eV, or 82%, and the meta-GGAs' by 0.23 to 0.29 eV. It had the right order in 39 of the 41 pairs of one lab's samples that differ by over 0.05 eV. The gap's narrowing by carriers missed our check: for Si in β-Ga₂O₃ and Zn in GaAs, HSE06 gave only about 12% of that inferred from measurements, and the meta-GGAs about 5%. In our tests on F in ZnO and Al in Si, a cutoff of 620 eV with finer grids moved the meta-GGAs' change of gap, Fermi level and mass by at most 1%. For Al in 54 atoms of Si, a finer k-mesh moved HSE06's by 3%, 1% and under 1%. The array's shape matters. For 147 dopants in two shapes of cell, scaled to one concentration, r²SCAN's change of gap differed by a median of 0.012 eV (28% of it), and for one in ten by over 0.04 eV, or more than its own size. Between two shapes of cell, for 120 donors and acceptors in r²SCAN, the dopant's effect on the Fermi level differed by a median of 0.006 eV (2% of its depth), and for one in ten by over 0.04 eV (9%). Its effect on the mass differed by under 4% of the mass for nine in ten.", "HSE06, a screened hybrid": {"k_mesh": "3×3×3, through Γ", "spin": "It was run without spin.", "outcome": "Each dopant gives 1 free hole to the host's valence band, or 2.3×10²¹ cm⁻³.", "undoped_gap_eV": 1.825, "gap_change_eV": -0.174, "conduction_edge": {"shift_eV": 0.15, "weight_kept_percent": 99, "on_the_dopant_percent": 2.6}, "valence_edge": {"shift_eV": 0.324, "weight_kept_percent": 96, "on_the_dopant_percent": 6.6}, "free_holes": {"with_the_dopant": {"fermi_level_below_the_valence_edge_eV": 0.568, "fermi_level_below_the_conduction_edge_eV": 2.219, "optical_mass_in_electron_masses": 0.374, "unscreened_plasma_energy_eV": 2.9}, "undoped_in_a_uniform_background": {"gap_change_eV": -0.035, "fermi_level_below_the_valence_edge_eV": 0.612, "optical_mass_in_electron_masses": 0.371, "unscreened_plasma_energy_eV": 2.91}, "undoped_with_rigid_bands": {"fermi_level_below_the_valence_edge_eV": 0.592, "optical_mass_in_electron_masses": 0.377, "unscreened_plasma_energy_eV": 2.89, "states_at_the_fermi_level_per_eV_cm3": 6.4e+21}}, "band_at_the_fermi_surface": {"slope_over_the_undoped_band's": 1.01, "at_each_pair_of_k_points": [1.01, 1.01, 1.0, 1.0], "with_only_the_seven_nearest_put_down_to_the_array": 1.0, "with_the_array's_own_slowing": 0.95, "weight_kept_percent": 85, "on_the_dopant_percent": 9.1, "mostly_in_its_shell": "p", "on_the_replaced_atom_when_undoped_percent": 3.5}, "scattering_potential_for_holes_eV_ang3": 83.0, "notes": ["The dopant's effect on the Fermi level's depth is uncertain, as another method's note shows."]}, "r²SCAN, a meta-GGA": {"k_mesh": "6×6×6, shifted off Γ", "spin": "It was run without spin.", "outcome": "Each dopant gives 1 free hole to the host's valence band, or 2.3×10²¹ cm⁻³.", "undoped_gap_eV": 1.368, "gap_change_eV": -0.093, "conduction_edge": {"shift_eV": 0.145, "weight_kept_percent": 99, "on_the_dopant_percent": 2.5}, "valence_edge": {"shift_eV": 0.238, "weight_kept_percent": 96, "on_the_dopant_percent": 6.5}, "free_holes": {"with_the_dopant": {"fermi_level_below_the_valence_edge_eV": 0.554, "fermi_level_below_the_conduction_edge_eV": 1.829, "optical_mass_in_electron_masses": 0.381, "unscreened_plasma_energy_eV": 2.87}, "undoped_in_a_uniform_background": {"gap_change_eV": 0.038, "fermi_level_below_the_valence_edge_eV": 0.593, "optical_mass_in_electron_masses": 0.378, "unscreened_plasma_energy_eV": 2.89}, "undoped_with_rigid_bands": {"fermi_level_below_the_valence_edge_eV": 0.596, "optical_mass_in_electron_masses": 0.376, "unscreened_plasma_energy_eV": 2.89, "states_at_the_fermi_level_per_eV_cm3": 6.4e+21}, "rigid_bands'_change_with_spin_orbit_coupling": {"fermi_level's_depth_eV": 0.065, "optical_mass_percent": 6}}, "band_at_the_fermi_surface": {"slope_over_the_undoped_band's": 0.99, "at_each_pair_of_k_points": [0.99, 0.99, 0.98, 0.98], "with_only_the_seven_nearest_put_down_to_the_array": 0.98, "with_the_array's_own_slowing": 0.93, "weight_kept_percent": 85, "on_the_dopant_percent": 9.1, "mostly_in_its_shell": "p", "on_the_replaced_atom_when_undoped_percent": 3.5}, "scattering_potential_for_holes_eV_ang3": 75.0, "notes": ["The dopant's effect on the Fermi level's depth is uncertain. Against the uniform background it's -0.04 eV by the sampled k-points, but -0.08 eV by the two cells' own k-meshes, of a depth of 0.55 eV."]}, "TASK, a meta-GGA made for band gaps": {"k_mesh": "6×6×6, shifted off Γ", "spin": "It was run without spin.", "outcome": "Each dopant gives 1 free hole to the host's valence band, or 2.3×10²¹ cm⁻³.", "undoped_gap_eV": 1.579, "gap_change_eV": -0.107, "conduction_edge": {"shift_eV": 0.149, "weight_kept_percent": 99, "on_the_dopant_percent": 2.5}, "valence_edge": {"shift_eV": 0.256, "weight_kept_percent": 96, "on_the_dopant_percent": 6.7}, "free_holes": {"with_the_dopant": {"fermi_level_below_the_valence_edge_eV": 0.625, "fermi_level_below_the_conduction_edge_eV": 2.097, "optical_mass_in_electron_masses": 0.343, "unscreened_plasma_energy_eV": 3.03}, "undoped_in_a_uniform_background": {"gap_change_eV": 0.039, "fermi_level_below_the_valence_edge_eV": 0.667, "optical_mass_in_electron_masses": 0.34, "unscreened_plasma_energy_eV": 3.04}, "undoped_with_rigid_bands": {"fermi_level_below_the_valence_edge_eV": 0.669, "optical_mass_in_electron_masses": 0.339, "unscreened_plasma_energy_eV": 3.05, "states_at_the_fermi_level_per_eV_cm3": 5.8e+21}}, "band_at_the_fermi_surface": {"slope_over_the_undoped_band's": 0.99, "at_each_pair_of_k_points": [0.99, 0.99, 0.99, 0.99], "with_only_the_seven_nearest_put_down_to_the_array": 0.98, "with_the_array's_own_slowing": 0.94, "weight_kept_percent": 86, "on_the_dopant_percent": 9.2, "mostly_in_its_shell": "p", "on_the_replaced_atom_when_undoped_percent": 3.6}, "scattering_potential_for_holes_eV_ang3": 81.0, "notes": ["The dopant's effect on the Fermi level's depth is uncertain. Against the uniform background it's -0.04 eV by the sampled k-points, but -0.09 eV by the two cells' own k-meshes, of a depth of 0.63 eV."]}, "LAK, a meta-GGA made for gaps and bonding": {"k_mesh": "6×6×6, shifted off Γ", "spin": "It was run without spin.", "outcome": "Each dopant gives 1 free hole to the host's valence band, or 2.3×10²¹ cm⁻³.", "undoped_gap_eV": 1.719, "gap_change_eV": -0.098, "conduction_edge": {"shift_eV": 0.15, "weight_kept_percent": 99, "on_the_dopant_percent": 2.5}, "valence_edge": {"shift_eV": 0.248, "weight_kept_percent": 96, "on_the_dopant_percent": 6.7}, "free_holes": {"with_the_dopant": {"fermi_level_below_the_valence_edge_eV": 0.544, "fermi_level_below_the_conduction_edge_eV": 2.165, "optical_mass_in_electron_masses": 0.391, "unscreened_plasma_energy_eV": 2.84}, "undoped_in_a_uniform_background": {"gap_change_eV": 0.036, "fermi_level_below_the_valence_edge_eV": 0.587, "optical_mass_in_electron_masses": 0.386, "unscreened_plasma_energy_eV": 2.85}, "undoped_with_rigid_bands": {"fermi_level_below_the_valence_edge_eV": 0.59, "optical_mass_in_electron_masses": 0.384, "unscreened_plasma_energy_eV": 2.86, "states_at_the_fermi_level_per_eV_cm3": 6.5e+21}}, "band_at_the_fermi_surface": {"slope_over_the_undoped_band's": 0.98, "at_each_pair_of_k_points": [0.99, 0.99, 0.98, 0.98], "with_only_the_seven_nearest_put_down_to_the_array": 0.98, "with_the_array's_own_slowing": 0.93, "weight_kept_percent": 85, "on_the_dopant_percent": 9.3, "mostly_in_its_shell": "p", "on_the_replaced_atom_when_undoped_percent": 3.4}, "scattering_potential_for_holes_eV_ang3": 78.0, "notes": ["The dopant's effect on the Fermi level's depth is uncertain. Against the uniform background it's -0.04 eV by the sampled k-points, but -0.08 eV by the two cells' own k-meshes, of a depth of 0.54 eV."]}, "agreement": "The methods agree on the number of free carriers. At the undoped lattice the gap narrows in HSE06, r²SCAN, TASK and LAK. Against the rigid bands', the optical mass changes by no more than 8% in HSE06, r²SCAN, TASK and LAK."}, "run_times": ["PBEsol relaxation of a doped cell in VASP, 6 runs (64 atoms): 140 to 302 s each on 8 vCPUs (AMD EPYC, Intel Xeon).", "r²SCAN relaxation of a doped cell in VASP (64 atoms): 242 s on 16 vCPUs (Intel Xeon).", "r²SCAN relaxation of a doped cell in VASP (64 atoms): 758 s on 32 vCPUs (AMD EPYC).", "r²SCAN relaxation of a doped cell in VASP (32 atoms): 186 s on 8 vCPUs (AMD EPYC).", "r²SCAN bands of the doped cell in VASP (32 atoms): 407 s on 8 vCPUs (Intel Xeon).", "r²SCAN stress of the doped cell in VASP (32 atoms): 528 s on 8 vCPUs (AMD EPYC).", "r²SCAN stress of the undoped cell in VASP (32 atoms): 410 s on 8 vCPUs (AMD EPYC).", "r²SCAN bands of the undoped cell in VASP (32 atoms): 296 s on 8 vCPUs (AMD EPYC).", "r²SCAN bands of the undoped cell with carriers in a uniform background in VASP (32 atoms): 225 s on 8 vCPUs (Intel Xeon).", "TASK bands of the doped cell in VASP (32 atoms): 351 s on 8 vCPUs (AMD EPYC).", "TASK bands of the undoped cell in VASP (32 atoms): 308 s on 8 vCPUs (AMD EPYC).", "TASK bands of the undoped cell with carriers in a uniform background in VASP (32 atoms): 328 s on 8 vCPUs (AMD EPYC).", "LAK bands of the doped cell in VASP (32 atoms): 287 s on 8 vCPUs (AMD EPYC).", "LAK bands of the undoped cell in VASP (32 atoms): 321 s on 8 vCPUs (AMD EPYC).", "LAK bands of the undoped cell with carriers in a uniform background in VASP (32 atoms): 315 s on 8 vCPUs (AMD EPYC).", "HSE06 bands of the doped cell in VASP (32 atoms): 926 s on 32 vCPUs (AMD EPYC).", "HSE06 bands of the undoped cell in VASP (32 atoms): 575 s on 32 vCPUs (AMD EPYC).", "HSE06 bands of the undoped cell with carriers in a uniform background in VASP (32 atoms): 862 s on 32 vCPUs (Intel Xeon)."]}